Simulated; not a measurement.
{"material": "amorphous B₄₂Al₂₈Si₁₆Ca₁₄ oxynitride with 11% N", "family": "silicate glasses and oxynitrides", "design": {"base": "B", "second": "Si", "second_percent": 16, "third": "Al", "third_percent": 28, "fourth": "Ca", "fourth_percent": 14, "nitrogen": 11}, "nominal_atomic_percent": {"Al": 11.52, "B": 17.27, "Ca": 5.76, "N": 6.48, "O": 52.39, "Si": 6.58}, "method": "One cell of this glass, which learned potentials quenched from the melt and DFT then relaxed. One cell's values scatter about the glass's. Springs kept the hot anions from pairing. So fast a quench leaves more disorder than a real glass has, and the composition may really crystallise or unmix. VASP then calculated the cells in r²SCAN+rVV10 at one k-point, without spin. A cell counts as relaxed if no force is over 0.15 eV/Å. A learned potential proposes how the ions follow a strain or a field, and directions in which it slides are pinned. That can leave one cell's modulus a fifth too high. The moduli are Voigt's averages, an upper bound. Neighbours are counted within 1.32 times the cation's usual distance to its three nearest anions, and their means are over the cations. The mean bond length averages each kind of bond's median. The formation energy is from the elements' crystals and molecules, whose runs had their own cutoff and k-meshes, with no correction. The electrons' responses are plain r²SCAN's. The spectrum is of independent electrons on a finer mesh, with the empty bands raised by HSE06's shift. Tauc's line is fitted where α is 30,000 to 200,000 per cm, and no gap is given where it ends well below the cells' lowest transitions. The index is at 633 nm, from ε∞ in a finite field, with that spectrum's dispersion.", "check_against_measurements": {"summary": "Against measurements on dense films and bulk glasses of oxides and oxynitrides, this method's mean error, and its root-mean-square error in a change, were: density 1% low and 5% (45 cases); Young's modulus 18% low and 21% (29 cases); index 1% high and 3% (34 cases); dielectric constant κ 3% low and 37% (76 cases); Tauc gap 13% low and 23% (31 cases, and 1 with no value). Over amorphous materials of all sorts, they were 1% high and 2% for 50 bond lengths, and 1% high and 13% for 53 coordination numbers. No formation energy or thermal conductivity was compared.", "properties": {"density": {"bar": "met", "least_change_taken_as_resolved": "12%"}, "Young's modulus": {"bar": "missed, with an error in a change of 21% (23% among films), against a bar of 11% and 64% for predicting no change", "least_change_taken_as_resolved": "26%"}, "refractive index": {"bar": "missed, with an error in a change of 4.1% among films, against a bar of 3.5% and 19% for predicting no change", "least_change_taken_as_resolved": "7%"}, "dielectric constant κ": {"bar": "missed, with an error in a change of 37% (45% among films), against a bar of 15% and 90% for predicting no change", "least_change_taken_as_resolved": "57%"}, "Tauc gap": {"bar": "missed, with an error in a change of 23%, against a bar of 9% and 39% for predicting no change", "least_change_taken_as_resolved": "26%"}, "mean bond length": {"bar": "missed, with an error in a change of 2.7% among films, against a bar of 2% and 22% for predicting no change", "least_change_taken_as_resolved": "4%"}, "mean coordination number": {"bar": "missed, with an error in a change of 13% (15% among films), against a bar of 10% and 69% for predicting no change", "least_change_taken_as_resolved": "17%"}}}, "atoms_in_the_cell": {"Al": 12, "B": 17, "Ca": 5, "N": 7, "O": 52, "Si": 7}, "density_g_per_cm3": 2.459, "youngs_modulus_gpa": 61.935, "mean_coordination": 3.878, "mean_bond_length_angstrom": 1.758, "formation_energy_ev_per_atom": -2.681, "static_dielectric_constant": 6.358, "refractive_index": 1.606, "tauc_gap_ev": 5.75, "bulk_modulus_gpa": 52.898, "shear_modulus_gpa": 23.732, "electronic_dielectric_constant": 2.536, "hse06_gap_between_levels_at_gamma_ev": 4.212, "failures": [], "structure_from_the_learned_potential": {"cubic_cell_side_angstrom": 10.755, "positions_angstrom": {"Al": [[8.126, 1.729, 9.2], [5.642, 9.37, 2.176], [10.727, 2.217, 10.323], [3.36, 5.943, 0.57], [1.726, 4.707, 5.132], [6.272, 8.3, 10.027], [1.943, 3.177, 1.154], [8.943, 4.054, 8.244], [1.178, 9.987, 4.37], [5.558, 2.197, 5.674], [2.517, 1.367, 6.473], [10.344, 10.205, 0.835]], "B": [[1.306, 5.44, 7.801], [10.653, 6.123, 3.514], [5.756, 2.064, 2.964], [1.195, 5.46, 2.318], [0.363, 7.328, 9.19], [6.897, 0.038, 7.322], [6.285, 3.82, 7.83], [3.267, 9.433, 6.324], [0.733, 2.002, 5.014], [7.499, 10.069, 0.615], [3.747, 7.799, 9.507], [3.459, 8.765, 0.959], [7.645, 2.23, 1.427], [5.253, 8.78, 7.585], [4.838, 4.35, 9.805], [7.11, 6.891, 1.672], [0.731, 8.061, 2.106]], "Ca": [[9.154, 9.093, 8.617], [4.506, 5.922, 6.787], [7.424, 4.661, 4.64], [3.203, 7.499, 3.867], [1.935, 10.346, 9.149]], "N": [[0.317, 6.66, 2.206], [0.762, 5.575, 6.52], [0.72, 4.944, 3.611], [3.936, 9.87, 1.708], [4.955, 8.057, 8.766], [2.226, 4.912, 1.509], [9.74, 6.581, 4.545]], "O": [[0.167, 2.662, 1.365], [1.274, 8.573, 3.241], [2.154, 1.848, 8.154], [6.441, 9.479, 7.468], [6.009, 3.785, 6.515], [0.8, 6.048, 8.91], [10.144, 0.332, 2.309], [5.421, 8.495, 3.701], [8.549, 2.509, 2.435], [7.148, 10.222, 1.928], [0.739, 8.495, 8.661], [1.033, 0.765, 5.562], [8.768, 9.821, 0.163], [8.11, 6.31, 0.973], [4.859, 5.052, 0.176], [3.991, 3.273, 9.57], [6.313, 2.292, 1.714], [4.747, 1.16, 3.111], [7.63, 7.434, 9.395], [7.367, 3.108, 8.33], [7.964, 0.335, 8.189], [8.104, 1.918, 0.168], [0.186, 0.505, 10.282], [3.453, 7.484, 1.474], [2.465, 9.119, 5.313], [1.451, 3.208, 10.129], [6.218, 2.711, 4.091], [6.256, 6.473, 5.416], [7.033, 6.582, 3.01], [3.217, 6.596, 9.671], [4.384, 8.596, 6.514], [10.015, 7.359, 10.047], [3.918, 2.076, 5.869], [9.711, 2.582, 8.908], [2.396, 4.555, 7.968], [6.44, 0.921, 6.453], [5.631, 4.682, 8.68], [3.308, 8.89, 10.312], [0.632, 8.849, 0.998], [3.228, 5.577, 5.083], [1.481, 2.983, 5.579], [2.924, 1.774, 1.313], [8.929, 4.846, 6.672], [8.871, 5.046, 9.602], [10.519, 2.234, 4.079], [6.493, 9.967, 10.426], [2.162, 0.381, 3.371], [7.826, 8.544, 4.71], [6.221, 7.798, 1.084], [3.067, 10.485, 7.153], [9.384, 7.564, 6.718], [10.306, 9.442, 4.991]], "Si": [[9.358, 8.203, 5.12], [3.365, 0.604, 2.355], [9.956, 6.068, 6.198], [6.591, 7.569, 4.309], [2.523, 3.212, 8.883], [8.665, 6.487, 10.21], [10.058, 1.888, 2.581]]}}, "structure_relaxed_by_dft": {"cubic_cell_side_angstrom": 10.74, "positions_angstrom": {"Al": [[8.124, 1.719, 9.187], [5.617, 9.365, 2.186], [10.724, 2.22, 10.308], [3.38, 5.923, 0.586], [1.712, 4.7, 5.14], [6.265, 8.318, 10.01], [1.933, 3.173, 1.169], [8.937, 4.036, 8.214], [1.178, 9.964, 4.365], [5.551, 2.191, 5.665], [2.517, 1.362, 6.479], [10.341, 10.192, 0.83]], "B": [[1.305, 5.44, 7.805], [10.639, 6.12, 3.504], [5.733, 2.058, 2.951], [1.192, 5.445, 2.313], [0.373, 7.334, 9.192], [6.902, 0.029, 7.297], [6.283, 3.81, 7.816], [3.282, 9.417, 6.306], [0.724, 1.995, 5.02], [7.487, 10.076, 0.616], [3.738, 7.781, 9.496], [3.432, 8.742, 0.965], [7.621, 2.23, 1.42], [5.259, 8.759, 7.573], [4.859, 4.349, 9.807], [7.089, 6.894, 1.657], [0.731, 8.038, 2.099]], "Ca": [[9.137, 9.079, 8.592], [4.517, 5.907, 6.788], [7.419, 4.641, 4.61], [3.205, 7.481, 3.867], [1.956, 10.34, 9.149]], "N": [[0.296, 6.642, 2.178], [0.746, 5.569, 6.529], [0.721, 4.941, 3.613], [3.911, 9.85, 1.711], [4.942, 8.058, 8.756], [2.237, 4.901, 1.522], [9.726, 6.581, 4.537]], "O": [[0.159, 2.654, 1.367], [1.266, 8.536, 3.247], [2.165, 1.843, 8.158], [6.456, 9.453, 7.461], [6.001, 3.778, 6.5], [0.822, 6.06, 8.917], [10.106, 0.33, 2.3], [5.402, 8.485, 3.705], [8.522, 2.518, 2.434], [7.119, 10.221, 1.928], [0.75, 8.503, 8.656], [1.036, 0.755, 5.566], [8.761, 9.801, 0.174], [8.083, 6.303, 0.954], [4.885, 5.041, 0.2], [4.007, 3.273, 9.562], [6.284, 2.295, 1.699], [4.727, 1.148, 3.103], [7.609, 7.437, 9.37], [7.361, 3.09, 8.312], [7.976, 0.336, 8.158], [8.087, 1.903, 0.168], [0.193, 0.505, 10.266], [3.451, 7.46, 1.484], [2.475, 9.107, 5.292], [1.456, 3.214, 10.127], [6.199, 2.703, 4.08], [6.251, 6.452, 5.403], [7.029, 6.588, 3.001], [3.237, 6.565, 9.67], [4.393, 8.574, 6.492], [9.995, 7.366, 10.033], [3.909, 2.071, 5.858], [9.708, 2.578, 8.895], [2.394, 4.545, 7.963], [6.43, 0.908, 6.427], [5.64, 4.68, 8.669], [3.281, 8.867, 10.301], [0.664, 8.851, 0.999], [3.21, 5.583, 5.103], [1.476, 2.975, 5.591], [2.904, 1.763, 1.295], [8.905, 4.826, 6.639], [8.859, 5.053, 9.551], [10.491, 2.227, 4.087], [6.493, 9.988, 10.389], [2.124, 0.384, 3.354], [7.81, 8.546, 4.704], [6.201, 7.81, 1.076], [3.079, 10.463, 7.147], [9.357, 7.557, 6.713], [10.295, 9.435, 4.978]], "Si": [[9.341, 8.199, 5.112], [3.341, 0.597, 2.344], [9.93, 6.06, 6.188], [6.581, 7.563, 4.306], [2.534, 3.211, 8.887], [8.646, 6.484, 10.18], [10.03, 1.887, 2.585]]}}, "run_times": ["melt and quench on the learned potential PET-MAD-S 1.6 (with VASP's single points, to correct its pressure), 6 runs (95 to 102 atoms): 3,041 to 3,330 s each on 4 vCPUs (Intel Xeon).", "r²SCAN+rVV10 relaxation in VASP, 6 runs (95 to 102 atoms): 292 to 790 s each on 16 vCPUs (AMD EPYC, Intel Xeon).", "r²SCAN response to a field in VASP, 4 runs (97 to 102 atoms): 614 to 1,655 s each on 16 vCPUs (AMD EPYC, Intel Xeon).", "r²SCAN+rVV10 force constants in VASP, 4 runs (97 to 102 atoms): 441 to 781 s each on 16 vCPUs (AMD EPYC, Intel Xeon).", "r²SCAN+rVV10 elastic constants in VASP, 5 runs (95 to 102 atoms): 843 to 1,057 s each on 16 vCPUs (AMD EPYC).", "HSE06 levels in VASP, 4 runs (97 to 102 atoms): 154 to 203 s each on 16 vCPUs (AMD EPYC).", "r²SCAN optical spectrum in VASP, 4 runs (97 to 102 atoms): 444 to 731 s each on 16 vCPUs (AMD EPYC, Intel Xeon).", "r²SCAN+rVV10 elastic constants in VASP, with no result: 1,041 s on 16 vCPUs (AMD EPYC)."]}